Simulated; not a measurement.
{"formula": "Ti3Pd3Au2", "space_group": "P4/mmm", "property": "plasma frequency and Fermi velocity", "method": {"name": "r²SCAN", "program": "The DFT code and BoltzTraP2 26.3.1", "known_error": "In our tests on 28 metals, its plasma frequencies missed the measured ones by 13% in the median and were mostly too high, most of all in the magnets Fe and FeSn, at 1.7 and 2.6 times the measured."}, "notes": ["BoltzTraP2 interpolated the bands from 1452 irreducible k-points. The sums over the Fermi surface are at 300 K, without spin–orbit coupling. The plasma frequency is Drude's, unscreened. All electrons are taken to have one mean free path λ, which isn't calculated. Correlations that make electrons heavier are left out.", "These are the figures of the magnetic order that is given, and can change much with that order.", "The remaining notes are on the crystal's structure and ground state.", "r²SCAN can give a metal moments that are too large, or that the real one lacks, and can choose the wrong order."], "caution": "The crystal's structure or ground state is in some doubt; see the notes after the results.", "structure": {"cell": {"a": 3.326, "c": 11.543}, "sites": [["Ti", "1a", 0, 0, 0], ["Ti", "2h", 0.5, 0.5, 0.3674], ["Pd", "1b", 0, 0, 0.5], ["Pd", "2g", 0, 0, 0.2605], ["Au", "2h", 0.5, 0.5, 0.1248]], "relaxed_in": "r²SCAN", "starting_structure": "a calculated one, made by putting other elements into a structure from the Materials Project or the Crystallography Open Database and relaxing it with the learned potential PET-OMat"}, "values": {"plasma_frequency_eV": 2.85, "rms_fermi_velocity_1e5_m_per_s": 2.66, "resistivity_times_mean_free_path_1e-16_ohm_m2": 17.4, "lowest_plasma_frequency_eV": 1.71, "highest_plasma_frequency_eV": 3.27, "resistivity_times_mean_free_path_along_best_axis_1e-16_ohm_m2": 13.0, "resistivity_times_mean_free_path_along_worst_axis_1e-16_ohm_m2": 54.2}, "ground_state": {"method": "r²SCAN", "program": "dft", "energy_above_hull_meV_per_atom": 40, "magnetic_order": "antiferromagnetic", "kind_of_order_is_decided_in_this_method": false}, "notes_on_the_results": {"notes": ["The plasma frequency is 3.27 eV in the ab plane and 1.71 along c, with a root mean square of 2.85. On their own k-mesh, these sums have 0.70 states per eV and atom at the Fermi level.", "The resistivity times λ is 13.0 × 10⁻¹⁶ Ω m² in the ab plane and 54.2 along c, with a harmonic mean of 17.4.", "The remaining notes are on the crystal's structure and ground state.", "The magnetic order is undecided, since the lowest states are too close to rank with confidence."]}, "run_times": {"this_property": ["r²SCAN single point with band energies, 13 runs (16 atoms, 484 k-points, spin-polarised): from 30 s (bands at 49 k-points) to 1.8 min (bands at 320 k-points) on 16 vCPUs (AMD EPYC), summing to 15 min.", "BoltzTraP2, band interpolation and Boltzmann transport, 5 runs (16 atoms): from 6 s (20 bands, 49 irreducible k-points) to 31 s (22 bands, 1,452 irreducible k-points) on 4 vCPUs (AMD EPYC), summing to 61 s.", "Together these used 4.2 vCPU-hours."]}}